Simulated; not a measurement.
{"formula": "Co3RhIr12", "space_group": "P4/mmm", "property": "magnetic ground state among collinear orders", "method": {"name": "r²SCAN", "program": "dft", "known_error": "On metals of V to Ni other than oxides and halides in our tests, it told rightly whether a magnet has a net moment or is an antiferromagnet in 82 of 96, made strong magnets' net moments 14% too large on average, and gave moments to 13 of 22 that have no magnetic order. Its competing phases and elements may have used any of our builds. Put on one zero, their energies agreed within 0.13 meV per atom in nine of ten, but about one magnetic run in fifty ended in another state."}, "notes": ["The moments are spins alone, and a site's is that within a sphere whose radius is about 0.4 of its atom's shortest bond.", "A label such as Co1 counts that element's sites, in the structure's order.", "The values with spin–orbit coupling rest on a further run, with no atom moved and the spins started along c. All the others leave it out.", "r²SCAN puts the magnetic metals Cr, Fe and Co too low in energy beside many of their compounds, so one that has been made can seem unstable, most of all where that element is among its competing phases.", "Plain r²SCAN's moments in the antiferromagnetic metals that we tested were about right where the measured ones are large, but 1 to 2 μB too high where those are about 2 μB or less. Plain r²SCAN also gives moments, small or large, to many metals that have no magnetic order."], "caution": "Some of these results are doubtful; see the notes after them.", "structure": {"cell": {"a": 3.796, "c": 15.182}, "sites": [["Co", "1a", 0, 0, 0], ["Co", "2g", 0, 0, 0.2485], ["Rh", "1b", 0, 0, 0.5], ["Ir", "1c", 0.5, 0.5, 0], ["Ir", "1d", 0.5, 0.5, 0.5], ["Ir", "2h", 0.5, 0.5, 0.2486], ["Ir", "4i", 0, 0.5, 0.1243], ["Ir", "4i", 0, 0.5, 0.373]], "relaxed_in": "r²SCAN", "starting_structure": "a calculated one from the Alexandria database"}, "values": {"magnetic_order": "antiferromagnetic", "kind_of_order_is_decided_in_this_method": true, "net_moment_μB_per_formula_unit": 0.0, "site_moments_μB": {"Co1": [2.04, -2.04], "Co2": [2.05, -2.05], "Rh": [0.04, -0.04], "Ir5": [0.03, -0.03, 0.0]}, "with_spin_orbit": {"sizes_of_spin_moments_μB": {"Co": 2.0}}, "without_it_on_the_same_k_points": {"sizes_of_spin_moments_μB": {"Co": 2.05}}, "list_of_orders": [{"order": "the ground state's order (spins opposed in all of the Co1–Co2 pairs at 3.79 Å, half of the Co1–Co1 pairs at 3.80 Å and none of the Co2–Co2 pairs at 7.58 Å)", "energy_meV_per_magnetic_atom": -56}, {"order": "spins opposed in none of the Co1–Co2 pairs at 3.79 Å, half of the Co1–Co1 pairs at 3.80 Å and none of the Co2–Co2 pairs at 7.58 Å", "energy_meV_per_magnetic_atom": -46}, {"order": "spins opposed in all of the Co1–Co2 pairs at 3.79 Å, half of the Co1–Co1 pairs at 3.80 Å and all of the Co2–Co2 pairs at 7.58 Å", "energy_meV_per_magnetic_atom": -33}, {"order": "parallel spins", "energy_meV_per_magnetic_atom": 0}]}, "ground_state": {"method": "r²SCAN", "program": "dft", "energy_above_hull_meV_per_atom": 36}, "notes_on_the_results": {"notes": ["By their coarse meshes of k-points, the list's energies can be several meV off.", "Spins are opposed in all of the Co1–Co2 pairs at 3.77 Å and in half of the Co1–Co1 pairs at 3.80 Å.", "This is the lowest state found from 15 collinear starts. The list's distances and energies, per Co, are from rougher runs with fewer k-points, on the structure relaxed from parallel spins. With the two compared states relaxed and with the full k-points, this state lies 55 meV per Co below parallel spins. The list leaves out further states, from −26 up."]}}